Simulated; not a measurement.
{"formula": "PdPtSn", "space_group": "P6_3/mmc", "property": "optical response and colour of a metal", "method": {"name": "r²SCAN", "program": "dft", "known_error": "In our tests on 21 metals, its reflectance near 633 nm missed the measured one by 4 percentage points in the median, but by 19 to 28 in copper, TiN and AuAl₂, and in an earlier test by 38 in VN."}, "notes": ["The spectrum is that of independent particles, without local fields or spin–orbit coupling. The free electrons' damping isn't calculated, but taken as 0.1 eV. The transitions between bands are smeared by 0.1 eV, and their lifetimes, which would smooth peaks and dips, are left out.", "A reflectance is a flat surface's at normal incidence, and the colour is that of its mirror reflection in daylight. They and ε are means over polarisations. The film is free-standing and has that mean ε, and the sunlight is AM1.5G. The sphere is far smaller than the wavelength, and a value for a range is a mean over photon energy.", "The lowest plasmon is taken as the first energy at which ε₁ rises through zero with an ε₂ under 2, or under 5 if that zero is sharp. The strongest peak of energy loss can lie far higher. Over 8 eV ε₁ often grazes zero, so the plasmon can be many eV wide, and another zero could have counted. Its energy hasn't been tested against measurement."], "values": {"unscreened_plasma_energy_of_free_electrons_eV": 6.75, "least_unscreened_plasma_energy_over_polarisations_eV": 5.56, "polarisation_of_plasmon_and_onset": "across c", "lowest_plasmon_eV": 15.93, "interband_onset_eV": null, "reflectance_percent": {"450 nm": 46, "550 nm": 48, "633 nm": 55, "650 nm": 56}, "permittivity_at_633_nm": {"ε1": -4.9, "ε2": 13}, "interband_ε2": {"0.5 eV": 11, "0.75 eV": 5.3, "1 eV": 9.1, "1.25 eV": 14, "1.5 eV": 20, "2 eV": 12, "3 eV": 11, "5 eV": 8.4}, "plasmonic_quality_−ε1/ε2_at_633_nm": 0.37, "colour_CIELAB": {"L*": 76, "a*": 2, "b*": 4, "C*": 4}, "sunlight_absorbed_by_an_opaque_piece_percent": 37, "daylight_through_a_10_nm_film_percent": 34, "width_of_hyperbolic_range_eV": 0.0, "absorption_of_a_small_sphere_in_water_um2_per_um3": {"400 to 700 nm": 21, "700 to 1350 nm": 5.7}, "mean_interband_ε2_from_800_to_2500_nm": 11}, "structure": {"cell": {"a": 4.544, "c": 5.719}, "sites": [["Pd", "2a", 0, 0, 0], ["Pt", "2c", "1/3", "2/3", 0.25], ["Sn", "2d", "1/3", "2/3", 0.75]], "relaxed_in": "r²SCAN", "starting_structure": "a calculated one from the Open Quantum Materials Database"}, "ground_state": {"method": "r²SCAN", "program": "dft", "energy_above_hull_meV_per_atom": 43, "magnetic_order": "none"}, "notes_on_the_results": {"notes": ["The free electrons' plasma energy is 6.75 eV (7.3 across c and 5.6 along c). The plasmon is given for light polarised across c, where the crystal conducts best. That polarisation's ε₁ first rises through zero at 2.20 eV, but with an ε₂ of 11 that is too damped to count as a plasmon. The lowest zero that is sharp, or has little loss, is the plasmon at 15.93 eV.", "Up to 8 eV, the mean ε₂ of the transitions between bands has a local peak of 20 at 1.5 eV. For light polarised across c, the ε₂ of the transitions between bands is already over 1 at 0.3 eV, the lowest energy that is looked at, so no onset is given. A clear window, in which it stays under 1 just above the plasmon, is looked for only where the plasmon lies under 5 eV.", "At 633 nm, by axis, ε is −3.5 + 10i across c and −7.6 + 19i along c. Depending on the polarisation, it reflects 51% across c and 62% along c, a contrast of 11 points.", "The absorption of a small sphere of it in water has no strong, clear peak between 0.5 and 5 eV, but rises to 46 μm² per μm³ by 5 eV. The sphere's plasmon needs ε₁ near −3.5 and a small ε₂.", "From 5.29 eV to 6.47 eV, ε₁ is negative for one polarisation and positive for another, and that is the widest of several such stretches. But to count as hyperbolic it has to be larger in size than ε₂ in both, and no such range is 0.05 eV wide. Within that stretch it comes nearest at 6.25 eV, where ε is 0.83 + 8.0i across c and −0.80 + 7.2i along c.", "The remaining notes are on the crystal's structure and ground state.", "The crystal's relaxation began in space group Pnma with 12 atoms in the primitive cell, and ended within 0.03 Å of the higher symmetry of space group P6_3/mmc."]}, "run_times": {"this_property": ["r²SCAN single point with independent-particle optics (6 atoms, 800 k-points, 103 bands, k·p interpolation between the k-points): 97 s on 4 vCPUs (Intel Xeon)."]}}